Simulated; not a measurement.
{"formula": "Cs3TbAc2Se6", "space_group": "C2/m", "property": "effective masses", "method": {"name": "r²SCAN+rVV10 without spin–orbit coupling or phonons, as the bare bands' conductivity masses, averaged over each edge's carriers at 300 K", "program": "Our DFT code and BoltzTraP2 26.3.1", "known_error": "We have no test with 4f electrons in the core, and in our tests against HSE06 with spin–orbit coupling, r²SCAN's mean masses were 8% off for the electrons of 12 semiconductors and 13% off for the holes of nine, which were mostly too light."}, "notes": ["A carrier's mass is the harmonic mean over directions.", "The distance to the next band is the least at one k-point, among the states within 0.1 eV of the edge.", "Spin–orbit coupling on its heavy atoms can change the masses markedly.", "Real 4f levels, which are left out, can lie within the gap, and then take the place of a band edge.", "Coordinates of k are in the reciprocal axes of the conventional cell.", "The remaining notes are on the crystal's structure and ground state.", "Tb is calculated as trivalent, with its 4f electrons held in the core, so their moment and levels are left out. Its PAW file is pslibrary's, regenerated with an added f projector that was set by agreement with VASP.", "The gap in r²SCAN+rVV10 is usually too narrow, but the 4f levels that are left out, above all Pr's and Tb's, can really lie inside a wide gap, and make the real one narrower still.", "With spin–orbit coupling a gap in r²SCAN+rVV10 is usually too narrow, so it needn't be nearer the real one than the gap without.", "The ground state's values with spin–orbit coupling are our DFT code's without it, plus the changes that VASP finds in r²SCAN, since our DFT code can't add it with our PAW files that hold 4f electrons in the core."], "caution": "The crystal's structure or ground state is in some doubt; see the notes after the results.", "values": {"electron_mass_mₑ": 0.52, "electron_masses_by_direction_mₑ": {"along b": 0.48, "at 5° from the normal to the bc plane": 0.49, "at 5° from c": 0.59}, "electron_density_of_states_mass_mₑ": 1.1, "effective_density_of_conduction_states_at_300_K_per_cm3": 3.1e+19, "conduction_bottom_at": "zone-boundary point k = (0, 1, 0)", "distance_to_the_next_conduction_band_eV": 0.36, "hole_mass_mₑ": 1.2, "hole_masses_by_direction_mₑ": {"along a": 0.93, "along b": 0.95, "normal to the ab plane": 3.4}, "hole_density_of_states_mass_mₑ": 2.2, "effective_density_of_valence_states_at_300_K_per_cm3": 8.2e+19, "valence_top_at": "Γ", "distance_to_the_next_valence_band_eV": 0.0}, "structure": {"cell": {"a": 7.748, "b": 13.416, "c": 8.732, "beta": 107.22}, "sites": [["Cs", "2a", 0, 0, 0], ["Cs", "4g", 0, 0.33, 0], ["Tb", "2d", 0, 0.5, 0.5], ["Ac", "4h", 0, 0.1664, 0.5], ["Se", "4i", 0.2508, 0, 0.6957], ["Se", "8j", 0.222, 0.3427, 0.694]], "relaxed_in": "r²SCAN+rVV10", "starting_structure": "a calculated one from the Alexandria database"}, "ground_state": {"method": "r²SCAN+rVV10", "program": "our DFT code", "energy_above_hull_meV_per_atom": 13, "magnetic_order_without_4f_moments": "none"}, "notes_on_the_results": {"notes": ["Two bands meet at the valence top, to within 5 meV.", "The remaining notes are on the crystal's structure and ground state.", "The ground state's band edges weren't searched for again with spin–orbit coupling, so its gap with that may be too wide."]}, "run_times": {"this_property": ["Our DFT code, r²SCAN+rVV10 single point with band energies, 6 runs (12 atoms, 3×3×3 k-mesh): from 15 s (bands at 42 k-points) to 89 s (bands at 320 k-points) on 16 vCPUs, summing to 5.7 min.", "BoltzTraP2, band interpolation and Boltzmann transport (12 atoms, 9 bands, 598 irreducible k-points): 28 s on 4 vCPUs (Intel Xeon).", "Together these used 93 vCPU-minutes."]}}